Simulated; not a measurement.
{"formula": "ZrCoIn", "space_group": "Pmma", "property": "Bader charges", "method": {"name": "r²SCAN, with Bader's analysis of the density", "program": "our DFT code", "known_error": "In our tests on over 100 crystals, our DFT code's and VASP's mean charges of an element differed by 0.01 e in the median, and by about 0.3 e at most, in perchlorates, where our DFT code's match a calculation with all the electrons."}, "notes": ["Sites are numbered by element in the order of the structure's list, and are given only where an element's atoms differ by 0.05 e or more.", "A Bader charge is not an oxidation state: in a salt it's usually smaller, and in an alloy it also counts how the atoms share the space.", "Our own script averages the atoms' charges, and gives any maximum of the density on a bond between two like atoms of a non-metal or metalloid to those atoms.", "Electrons between the atoms, as in an electride, count as an atom's unless the density has a maximum there.", "The remaining notes are on the crystal's structure and ground state.", "r²SCAN puts the magnetic metals Cr, Fe and Co too low in energy beside many of their compounds, so one that has been made can seem unstable, most of all where that element is among its competing phases.", "r²SCAN can give a metal moments that are too large, or that the real one lacks, and can choose the wrong order."], "caution": "The crystal's structure or ground state is in some doubt; see the notes after the results.", "structure": {"cell": {"a": 13.002, "b": 3.306, "c": 7.487}, "sites": [["Zr", "2e", 0.25, 0, 0.1731], ["Zr", "4i", 0.0505, 0, 0.7964], ["Co", "2e", 0.25, 0, 0.5554], ["Co", "4j", 0.0924, 0.5, 0.07], ["In", "2f", 0.25, 0.5, 0.8297], ["In", "4j", 0.1095, 0.5, 0.4337]], "relaxed_in": "r²SCAN", "starting_structure": "a calculated one from the Alexandria database"}, "values": {"mean_charges_e": {"Zr": 1.39, "Co": -1.05, "In": -0.34}, "charges_of_unlike_sites_e": {"Co1": -0.66, "Co2": -1.25}, "mean_basin_volumes_Å3": {"Zr": 15.2, "Co": 16.9, "In": 21.6}}, "ground_state": {"method": "r²SCAN", "program": "our DFT code", "energy_above_hull_meV_per_atom": 50, "magnetic_order": "antiferromagnetic", "kind_of_order_is_decided_in_this_method": false}, "notes_on_the_results": {"notes": ["The remaining notes are on the crystal's structure and ground state.", "Learned potentials relaxed some other structures of this formula and put them higher, and DFT didn't calculate them, so one may still be lower.", "The magnetic order is undecided, since the lowest states are too close to rank with confidence."]}, "run_times": {"this_property": ["Our DFT code, r²SCAN single point with Bader charges (36 atoms, 144 k-points, spin-polarised): 3.1 min on 16 vCPUs (AMD EPYC)."]}}